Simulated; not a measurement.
{"formula": "Li2NiPdH6", "space_group": "Fm-3m", "property": "Bader charges", "method": {"name": "r²SCAN, with Bader's analysis of the density", "program": "our DFT code", "known_error": "In our tests on over 100 crystals, our DFT code's and VASP's mean charges of an element differed by 0.01 e in the median, and by about 0.3 e at most, in perchlorates, where our DFT code's match a calculation with all the electrons."}, "notes": ["A Bader charge is not an oxidation state: in a salt it's usually smaller, and in an alloy it also counts how the atoms share the space.", "Our own script averages the atoms' charges, and gives any maximum of the density on a bond between two like atoms of a non-metal or metalloid to those atoms.", "Electrons between the atoms, as in an electride, count as an atom's unless the density has a maximum there."], "values": {"mean_charges_e": {"Li": 0.91, "Ni": 0.2, "Pd": -0.08, "H": -0.32}, "mean_basin_volumes_Å3": {"Li": 3.6, "Ni": 12.7, "Pd": 19.0, "H": 6.0}}, "structure": {"cell": {"a": 6.702}, "sites": [["Li", "8c", 0.25, 0.25, 0.25], ["Ni", "4a", 0, 0, 0], ["Pd", "4b", 0.5, 0.5, 0.5], ["H", "24e", 0.2372, 0, 0]], "relaxed_in": "r²SCAN", "starting_structure": "a calculated one from the Open Quantum Materials Database"}, "ground_state": {"method": "r²SCAN", "program": "our DFT code", "energy_above_hull_meV_per_atom": 7, "magnetic_order": "none"}, "notes_on_the_results": {"notes": ["The remaining notes are on the crystal's structure and ground state.", "The crystal's relaxation began in space group R-3 with 10 atoms in the primitive cell, and ended within 0.03 Å of the higher symmetry of space group Fm-3m."]}, "run_times": {"this_property": ["Our DFT code, r²SCAN single point with Bader charges (10 atoms, 11×11×11 k-mesh): 9 s on 16 vCPUs (Intel Xeon)."]}}